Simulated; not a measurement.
{"material": "PtSe₂ on WS₂", "family": "stacked monolayers of transition-metal dichalcogenides", "design": {"first": "WS2", "second": "PtSe2"}, "what": "The band offsets of one monolayer on another. The barrier for an electron is the second sheet's conduction edge less the first's, and for a hole the first's valence edge less the second's. Where a sheet's two faces are of different elements, the one named last faces the other sheet. A polar sheet's free structure may be given either way up. No sheet's stability was tested. Structures are Cartesian, in Å.", "method": "Each free sheet is relaxed in r²SCAN+rVV10 within its structure type, after a rough relaxation in PBEsol. Its band edges against the vacuum are HSE06's, with r²SCAN's shift by spin–orbit coupling. A slightly strained common cell, relaxed in r²SCAN+rVV10, adds the dipole that joining makes. It stands for a twisted or incommensurate stack, on which the spacing and binding depend. The sheets' mixing of states and screening of each other are left out, as are excitons, and an alloy is one ordered cell. All is in VASP, without spin polarisation.", "check_against_measurements": {"summary": "Five measured barriers for electrons, all between dichalcogenides of Mo, W or Pt, were missed by 0.07 eV on average, and the difference between two that share a sheet by 0.13 eV, against 0.29 for predicting no change. Three are differences of excitons' energies that neglect their binding, so are probably too small (Baranowski 2017, Catanzaro 2023, Zhao 2024), one is converted from a valence offset (Li 2021, with Goryca 2019's gaps), and the only one from tunnelling spectra was missed by 0.26 eV (Zhang 2025). No polar sheet, no sheet of Zr, Hf or Pd, and no gap or binding energy was checked.", "properties": {"barrier for electrons": {"bar": "missed, with only five measured junctions and four independent changes, where it asks for six of each (their error in a change was 0.13 eV, against 0.29 for predicting none)", "least_change_taken_as_resolved": "0.3 eV"}}, "failed": {"barrier for holes": "an error in a change of 1.12 eV, against a bar of 0.35 and 1.07 for predicting no change, mostly through three doubtful measurements among nine"}}, "caution": "Some of these results are doubtful; see the notes after them.", "first": {"name": "WS2", "formula": "WS2", "structure_type": "trigonal prisms, like MoS₂", "edges_against_the_facing_vacuum_eV": {"r2SCAN": {"valence": -5.894, "conduction": -3.929}, "HSE06": {"valence": -6.093, "conduction": -3.777}, "HSE06_with_spin_orbit_shift": {"valence": -5.878, "conduction": -3.834}}, "edges_in_this_cell's_zone": ["K", "K"], "gap_eV": 2.044, "least_direct_gap_eV": 2.044, "vacuum_rise_from_far_to_facing_side_eV": -0.0, "before_relaxing": {"symbols": ["S", "W", "S"], "cell": [[3.1702, 0.0, 0.0], [-1.5851, 2.745474, 0.0], [0.0, 0.0, 17.166287]], "positions": [[0.0, 1.830316, 7.0], [0.0, 0.0, 8.583144], [0.0, 1.830316, 10.166287]]}, "relaxed": {"symbols": ["S", "W", "S"], "cell": [[3.173337, 0.0, 0.0], [-1.586668, 2.74819, 0.0], [0.0, 0.0, 17.126216]], "positions": [[-0.0, 1.832127, 7.0], [-0.0, 0.0, 8.563108], [-0.0, 1.832127, 10.126216]]}}, "second": {"name": "PtSe2", "formula": "PtSe2", "structure_type": "octahedra, like CdI₂", "edges_against_the_facing_vacuum_eV": {"r2SCAN": {"valence": -5.928, "conduction": -4.34}, "HSE06": {"valence": -6.099, "conduction": -4.167}, "HSE06_with_spin_orbit_shift": {"valence": -5.895, "conduction": -4.154}}, "edges_in_this_cell's_zone": ["Γ", "0.49 Å⁻¹ from Γ"], "gap_eV": 1.741, "least_direct_gap_eV": 2.075, "vacuum_rise_from_far_to_facing_side_eV": 0.0, "before_relaxing": {"symbols": ["Se", "Pt", "Se"], "cell": [[3.6608, 0.0, 0.0], [-1.8304, 3.170346, 0.0], [0.0, 0.0, 16.888908]], "positions": [[-0.0, 2.113564, 7.0], [0.0, 0.0, 8.444454], [1.8304, 1.056782, 9.888908]]}, "relaxed": {"symbols": ["Se", "Pt", "Se"], "cell": [[3.688999, 0.0, 0.0], [-1.844499, 3.194767, 0.0], [0.0, 0.0, 16.65252]], "positions": [[-0.0, 2.129845, 7.0], [-0.0, 0.0, 8.32626], [1.844499, 1.064922, 9.65252]]}}, "alignment": "type II, with electrons in PtSe₂ and holes in WS₂, 1.73 eV apart", "barriers_from_first_into_second_eV": {"electron": -0.31, "hole": 0.006}, "stack": {"principal_strains": [[0.0034, 0.0034], [-0.0033, -0.0033]], "spacing_A": 3.459, "rigid_binding_meV_per_A2": 15.96, "rise_of_second_sheet_by_the_dipole_eV": 0.011, "before_relaxing": {"symbols": ["S", "W", "S", "S", "W", "S", "S", "W", "S", "S", "W", "S", "Se", "Pt", "Se", "Se", "Pt", "Se", "Se", "Pt", "Se"], "cell": [[6.36814, 0.0, 0.0], [-3.184069, 5.51497, 0.0], [0.0, 0.0, 23.117736]], "positions": [[-0.0, 1.838324, 7.0], [0.0, 0.0, 8.563108], [-0.0, 1.838324, 10.126216], [-1.592035, 4.595809, 7.0], [-1.592035, 2.757485, 8.563108], [-1.592035, 4.595809, 10.126216], [3.18407, 1.838324, 7.0], [3.18407, 0.0, 8.563108], [3.18407, 1.838324, 10.126216], [1.592035, 4.595809, 7.0], [1.592035, 2.757485, 8.563108], [1.592035, 4.595809, 10.126216], [2.432714, 0.17, 16.117736], [3.49407, 2.008323, 14.791476], [1.371358, 2.008323, 13.465216], [-0.751356, 2.008323, 16.117736], [0.310001, 3.846647, 14.791476], [-1.812712, 3.846647, 13.465216], [2.432714, 3.846646, 16.117736], [0.31, 0.17, 14.791476], [4.555428, 0.17, 13.465216]]}, "relaxed": {"symbols": ["S", "W", "S", "S", "W", "S", "S", "W", "S", "S", "W", "S", "Se", "Pt", "Se", "Se", "Pt", "Se", "Se", "Pt", "Se"], "cell": [[6.36814, 0.0, 0.0], [-3.184069, 5.51497, 0.0], [0.0, 0.0, 23.244092]], "positions": [[-4.3e-05, 1.83827, 7.000657], [-0.000141, -4e-05, 8.560893], [-0.002083, 1.838633, 10.122843], [-1.591867, 4.596048, 7.0], [4.776391, 2.758418, 8.561172], [-1.590571, 4.5995, 10.116861], [3.184345, 1.838351, 7.000981], [3.185066, 0.000149, 8.560944], [3.184957, 1.838842, 10.125299], [1.592258, 4.595718, 7.000397], [1.591924, 2.756662, 8.561299], [1.592667, 4.591445, 10.120257], [2.432035, 0.16917, 16.244092], [3.493581, 2.008249, 14.913548], [1.374365, 2.009011, 13.578857], [-0.750858, 2.008342, 16.243753], [0.30962, 3.846233, 14.910943], [-1.814492, 3.841856, 13.582655], [2.432237, 3.847386, 16.243954], [0.309513, 0.170203, 14.910072], [4.553665, 0.173965, 13.580338]]}}, "notes_on_the_results": {"warnings": ["One barrier is too near zero for this method to settle the type of alignment."]}, "run_times": ["r²SCAN+rVV10 relaxation of a free sheet in VASP, on 10×10 k-points (3 atoms): 177 s on 16 vCPUs (AMD EPYC).", "r²SCAN and HSE06 bands of a free sheet in VASP, on 18×18 k-points (3 atoms): 328 s on 16 vCPUs (AMD EPYC).", "r²SCAN bands of a free sheet with spin–orbit coupling in VASP, on 36×36 k-points (3 atoms): 400 s on 16 vCPUs (AMD EPYC).", "r²SCAN+rVV10 relaxation of a free sheet in VASP, on 9×9 k-points (3 atoms): 258 s on 16 vCPUs (Intel Xeon).", "r²SCAN and HSE06 bands of a free sheet in VASP, on 12×12 k-points (3 atoms): 101 s on 16 vCPUs (AMD EPYC).", "r²SCAN bands of a free sheet with spin–orbit coupling in VASP, on 24×24 k-points (3 atoms): 111 s on 16 vCPUs (AMD EPYC).", "r²SCAN+rVV10 search for the stack's spacing in VASP, on 4×4 k-points (21 atoms): 710 s on 16 vCPUs (Intel Xeon).", "r²SCAN+rVV10 relaxation of the stack in VASP, on 4×4 k-points (21 atoms): 463 s on 16 vCPUs (Intel Xeon).", "r²SCAN+rVV10 energy and dipole of the stack in VASP, on 4×4 k-points (21 atoms): 206 s on 16 vCPUs (Intel Xeon).", "r²SCAN+rVV10 energy and dipole of the stack's lower sheet in VASP, on 4×4 k-points (12 atoms): 224 s on 16 vCPUs (AMD EPYC).", "r²SCAN+rVV10 energy and dipole of the stack's upper sheet in VASP, on 4×4 k-points (9 atoms): 213 s on 16 vCPUs (AMD EPYC)."]}